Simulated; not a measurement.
{"subject": "A step of wet etching: the Ge–F bond of Ge(OH)₃–F, attacked in water by water, with 3 further water molecules", "context": "The molecule can be a dissolved product of etching. The etchant is met in rinses and every aqueous bath. Clusters and etchants are crossed systematically, so this needn't be a workable etch, and one step's rate isn't a film's etch rate.", "cluster_smiles": "[OH][Ge:1]([OH])([OH])[F:2]", "etchant_smiles": "[OH2:3]", "numbered_atoms": "1 is the centre, 2 leaves it, and 3 or an atom like it attacks. Protons on N, O, S and halogens are free to move, so the names are of the starting forms.", "total_charge": 0, "method": {"search": "A learned potential (OrbMol-v2), with a correction for the solvent that we fitted to DFT, searched at random for the complexes, intermediates and saddles, with protons passing directly or by way of the other molecules. It kept only paths on which the named etchant breaks the named bond, though a water may bind the centre too, and which leave the cluster's other bonds whole. So an attack by another of the molecules, on another bond or on a capping group may be faster. Most of that search ran on a quicker network that we taught to copy the potential, which then refined the lowest. All structures are closed shells, so no path by way of radicals, or of the solid's own electrons and holes, was searched.", "structures_and_vibrations": "B3LYP-D4 in PySCF, in a C-PCM continuum of water with SMD's radii (but at least 2 Å for metals), then converged the lowest candidates, followed each saddle downhill to both its ends by relaxations in short steps, and gave the vibrations, by differences of its forces. Its basis is def2-SVP on H to F, and def2-TZVP on heavier atoms without the main groups' f functions, with diffuse functions on N, chalcogens and halogens. Every structure, vibration and energy here is from DFT or beyond. ", "energies": "Final energies are single points by PySCF, in the def2-TZVPD basis with density fitting, in SMD's continuum of water at 25 °C, with SMD18's radii for Br and I and at least 2 Å for each metal. Elements past Kr have def2's scalar-relativistic core potentials, and there is no other relativity, no spin–orbit coupling and no counterpoise correction. The second continuum is C-PCM, with 1.2 times the van der Waals radii (1.32 Å for H, and at least 2.4 Å for metals) and no surface tensions. The values in a vacuum are on the same structures. There most ions with two or more negative charges don't bind their last electrons, which only the basis holds in. CCSD(T) is a composite estimate of its basis limit in a vacuum, with ωB97M-V's solvation energy added: Hartree–Fock in quadruple zeta, MP2's correlation extrapolated from triple and quadruple zeta (both by PySCF), and Psi4's DLPNO-CCSD(T) less its local MP2 in triple zeta, with its normal cut-offs, but for a tight one on pairs and looser ones on triples. The bases are jun-cc-pV(n+d)Z for H, B to F and Al to Cl, cc-pwCVnZ for the d block, and aug-cc-pwCVnZ less its highest diffuse shell for the heavier p block, with core potentials from Cu on. The d block's outer cores and the heavier p block's d shells are correlated, and other cores are frozen. On 14 small reactions of ours, the local approximation was 0.014 eV (0.6% of their mean size) from canonical CCSD(T) on average, and at most 0.04 eV (3%), and bound every complex a little too weakly.", "charges_and_bond_orders": "Charges, Wiberg's bond orders (both in intrinsic atomic orbitals) and frontier levels are ωB97M-V's in SMD. Atoms are numbered by their lines in that point's own structure, and angles are in degrees.", "free_energies": "A free energy adds to each method's energy the zero-point and thermal terms of a rigid rotor and harmonic oscillator, with Grimme's free-rotor entropy for soft modes, at 1 mol/L. Each state is the lowest arrangement that was found for it, with no symmetry number or entropy of conformers, so values are for one bond. Changes of conformer and of hydrogen bonds, the moves of protons away from an intermediate's centre or within the reactants' and products' complexes, and a metal's uptake of water are all taken to be fast.", "barriers_and_rates": "The barrier is the largest rise in free energy along the path, from the separate reactants, their complex, or any intermediate that is reached before that rise's top. B3LYP-D4, with estimated thermal terms, judges which minima off the path are so reached. But where such a minimum seemed deep enough to raise the barrier, and its way in lay within about 30 kJ/mol of that top, ωB97M-V at 25 °C settles it for all methods. Every method's barrier is along the path that is lowest by ωB97M-V, which needn't be its own lowest. Rates are Eyring's, with no tunnelling or recrossing. The continuum is that of pure water at 25 °C at every temperature, which is a rough stand-in for a hot or concentrated bath, and its own entropy is counted in the energy. Bringing molecules together costs a gas's entropy here, so a barrier from the separate reactants probably grows too fast with temperature, by roughly 15 kJ/mol in 100 K, and these rates give no reliable activation energy."}, "known_errors": "These calculations missed their check against measurements, in every method. On 31 measured rates of molecules in water, ωB97M-V's barriers are 13 kJ/mol (17%) off on average, which is over a hundredfold in rate. It orders 49 of 53 clearly different pairs of molecules' rates rightly, but its differences are about as far off as the measured ones are large. Against 19 etch rates of Si, Ge and their compounds, each taken as one site's barrier, it's 27 kJ/mol (30%) off, and orders only 16 of 21 clear pairs rightly, so it doesn't predict selectivities. Its 22 activation energies are 30 kJ/mol (51%) too low on average. No molecule tested an oxidation, fluoride's attack on Si, or any bond of Si or Ge but Si–O, and nothing tested HfO₂, ZrO₂, a low-k film or any III–V compound but AlN. In our own tests, three new searches in place of the one, with an earlier and less thorough way of following them up, moved 102 barriers by 4 kJ/mol (6%) on average, 13 of them by over 10, and by at most 26. Converging and vibrating the structures again in a triple-zeta basis on every atom moved 21 smaller cases' barriers by 1.2 kJ/mol (1.4%) on average, and by at most 4. The forces leave out the grid's response. Adding it, on a finer grid, moved 34 structures' free energies by 0.3 kJ/mol on average (0.4% of a typical barrier), and by at most 3.", "separate_reactants": {"about": "The zero of every level is the cluster alone at 1 mol/L, and the etchant together with its waters at 13.8 mol/L, which is pure water's 55.3 shared among such clusters, each in the continuum.", "cluster": {"centre": "Ge2", "centre's_charge": 1.87, "centre's_neighbours": [{"atoms": "Ge2–F5", "group": "F, which leaves", "length_ang": 1.766, "bond_order": 0.61, "charge": -0.58, "hydrogen_bonds_accepted": 0}, {"atoms": "Ge2–O1", "group": "OH", "length_ang": 1.754, "bond_order": 0.82, "charge": -0.86, "hydrogen_bonds_accepted": 0, "angle_from_the_leaving_atom": 110}, {"atoms": "Ge2–O3", "group": "OH", "length_ang": 1.759, "bond_order": 0.81, "charge": -0.86, "hydrogen_bonds_accepted": 0, "angle_from_the_leaving_atom": 108}, {"atoms": "Ge2–O4", "group": "OH", "length_ang": 1.763, "bond_order": 0.8, "charge": -0.86, "hydrogen_bonds_accepted": 0, "angle_from_the_leaving_atom": 107}], "highest_filled_eV": -11.936, "lowest_empty_eV": 0.411}, "etchant_with_its_waters": {"molecules": "4 H₂O", "highest_filled_eV": -11.552}}, "mechanism": "associative: the centre takes a new group, and the bond breaks afterwards", "lowest_path_found": [{"point": "the reactants' complex", "molecules": "GeH₃O₃F + 4 H₂O", "free_energy_at_25_C_kJ_per_mol": {"ωB97M-V": 11.7, "PBE0-D3(BJ)": 6.7, "r²SCAN-D4": 4.9, "LC-ωPBE-D3(BJ)": 14.8, "CCSD(T)": 11.7, "ωB97M-V in C-PCM": 9.3}, "energy_without_thermal_terms_by_ωB97M-V_kJ_per_mol": -44.1, "centre": "Ge2", "centre's_charge": 1.84, "centre's_neighbours": [{"atoms": "Ge2–F5", "group": "F, which leaves", "length_ang": 1.756, "bond_order": 0.63, "charge": -0.58, "hydrogen_bonds_accepted": 0}, {"atoms": "Ge2–O1", "group": "OH", "length_ang": 1.763, "bond_order": 0.8, "charge": -0.89, "hydrogen_bonds_accepted": 0, "angle_from_the_leaving_atom": 104}, {"atoms": "Ge2–O3", "group": "OH", "length_ang": 1.762, "bond_order": 0.8, "charge": -0.89, "hydrogen_bonds_accepted": 0, "angle_from_the_leaving_atom": 103}, {"atoms": "Ge2–O4", "group": "OH", "length_ang": 1.765, "bond_order": 0.8, "charge": -0.89, "hydrogen_bonds_accepted": 0, "angle_from_the_leaving_atom": 105}]}, {"point": "saddle 1", "what": "Between the two ends of its descents, Ge2–O8 forms.", "unstable_mode_per_cm": "91i", "that_mode_mostly_changes": ["Ge2–O8"], "free_energy_at_25_C_kJ_per_mol": {"ωB97M-V": 18.3, "PBE0-D3(BJ)": 20.9, "r²SCAN-D4": 15.1, "LC-ωPBE-D3(BJ)": 24.5, "CCSD(T)": 22.3, "ωB97M-V in C-PCM": 14.2}, "energy_without_thermal_terms_by_ωB97M-V_kJ_per_mol": -37.4, "centre": "Ge2", "centre's_charge": 1.82, "centre's_neighbours": [{"atoms": "Ge2–F5", "group": "F, which leaves", "length_ang": 1.769, "bond_order": 0.6, "charge": -0.59, "hydrogen_bonds_accepted": 0}, {"atoms": "Ge2–O1", "group": "OH", "length_ang": 1.78, "bond_order": 0.75, "charge": -0.84, "hydrogen_bonds_accepted": 1, "angle_from_the_leaving_atom": 99}, {"atoms": "Ge2–O3", "group": "OH", "length_ang": 1.76, "bond_order": 0.81, "charge": -0.88, "hydrogen_bonds_accepted": 0, "angle_from_the_leaving_atom": 101}, {"atoms": "Ge2–O4", "group": "OH", "length_ang": 1.759, "bond_order": 0.81, "charge": -0.88, "hydrogen_bonds_accepted": 0, "angle_from_the_leaving_atom": 103}, {"atoms": "Ge2–O8", "group": "OH₂", "length_ang": 2.819, "bond_order": 0.08, "charge": -0.79, "hydrogen_bonds_accepted": 0, "angle_from_the_leaving_atom": 170}]}, {"point": "intermediate 1", "what": "an adduct", "molecules": "GeH₅O₄F + 3 H₂O", "free_energy_at_25_C_kJ_per_mol": {"ωB97M-V": 1.0, "PBE0-D3(BJ)": 3.1, "r²SCAN-D4": -6.5, "LC-ωPBE-D3(BJ)": 3.1, "CCSD(T)": 13.7, "ωB97M-V in C-PCM": -2.2}, "energy_without_thermal_terms_by_ωB97M-V_kJ_per_mol": -53.0, "centre": "Ge2", "centre's_charge": 1.78, "centre's_neighbours": [{"atoms": "Ge2–F5", "group": "F, which leaves", "length_ang": 1.853, "bond_order": 0.5, "charge": -0.64, "hydrogen_bonds_accepted": 0}, {"atoms": "Ge2–O1", "group": "OH", "length_ang": 1.805, "bond_order": 0.7, "charge": -0.85, "hydrogen_bonds_accepted": 1, "angle_from_the_leaving_atom": 92}, {"atoms": "Ge2–O3", "group": "OH", "length_ang": 1.791, "bond_order": 0.74, "charge": -0.88, "hydrogen_bonds_accepted": 0, "angle_from_the_leaving_atom": 93}, {"atoms": "Ge2–O4", "group": "OH", "length_ang": 1.792, "bond_order": 0.74, "charge": -0.88, "hydrogen_bonds_accepted": 0, "angle_from_the_leaving_atom": 93}, {"atoms": "Ge2–O7", "group": "OH₂", "length_ang": 1.973, "bond_order": 0.43, "charge": -0.71, "hydrogen_bonds_accepted": 0, "angle_from_the_leaving_atom": 179}]}, {"point": "saddle 2", "what": "Between the two ends of its descents, H19 moves from O8 to O9.", "unstable_mode_per_cm": "529i", "that_mode_mostly_changes": ["O8–H19", "O9–H19"], "free_energy_at_25_C_kJ_per_mol": {"ωB97M-V": 11.4, "PBE0-D3(BJ)": 6.8, "r²SCAN-D4": -5.2, "LC-ωPBE-D3(BJ)": 11.3, "CCSD(T)": 28.6, "ωB97M-V in C-PCM": 7.6}, "energy_without_thermal_terms_by_ωB97M-V_kJ_per_mol": -43.6, "note": "By ωB97M-V, with the thermal terms, it lies under a neighbouring minimum, and so is no barrier from that side.", "centre": "Ge2", "centre's_charge": 1.78, "centre's_neighbours": [{"atoms": "Ge2–F5", "group": "F, which leaves", "length_ang": 1.869, "bond_order": 0.48, "charge": -0.65, "hydrogen_bonds_accepted": 0}, {"atoms": "Ge2–O1", "group": "OH", "length_ang": 1.797, "bond_order": 0.74, "charge": -0.88, "hydrogen_bonds_accepted": 0, "angle_from_the_leaving_atom": 91}, {"atoms": "Ge2–O3", "group": "OH", "length_ang": 1.806, "bond_order": 0.7, "charge": -0.84, "hydrogen_bonds_accepted": 1, "angle_from_the_leaving_atom": 90}, {"atoms": "Ge2–O4", "group": "OH", "length_ang": 1.809, "bond_order": 0.69, "charge": -0.85, "hydrogen_bonds_accepted": 1, "angle_from_the_leaving_atom": 91}, {"atoms": "Ge2–O8", "group": "OH", "length_ang": 1.918, "bond_order": 0.5, "charge": -0.77, "hydrogen_bonds_accepted": 1, "angle_from_the_leaving_atom": 178}], "other_changing_bonds": [{"atoms": "O8–H19", "length_ang": 1.235, "bond_order": 0.4}, {"atoms": "O9–H19", "length_ang": 1.183, "bond_order": 0.44}]}, {"point": "intermediate 2", "what": "an adduct", "molecules": "GeH₄O₄F⁻ + H₃O⁺ + 2 H₂O", "free_energy_at_25_C_kJ_per_mol": {"ωB97M-V": 18.5, "PBE0-D3(BJ)": 14.2, "r²SCAN-D4": 2.3, "LC-ωPBE-D3(BJ)": 19.1, "CCSD(T)": 35.9, "ωB97M-V in C-PCM": 16.3}, "energy_without_thermal_terms_by_ωB97M-V_kJ_per_mol": -43.3, "centre": "Ge2", "centre's_charge": 1.77, "centre's_neighbours": [{"atoms": "Ge2–F5", "group": "F, which leaves", "length_ang": 1.884, "bond_order": 0.47, "charge": -0.66, "hydrogen_bonds_accepted": 0}, {"atoms": "Ge2–O1", "group": "OH", "length_ang": 1.802, "bond_order": 0.73, "charge": -0.89, "hydrogen_bonds_accepted": 0, "angle_from_the_leaving_atom": 90}, {"atoms": "Ge2–O3", "group": "OH", "length_ang": 1.812, "bond_order": 0.69, "charge": -0.85, "hydrogen_bonds_accepted": 1, "angle_from_the_leaving_atom": 89}, {"atoms": "Ge2–O4", "group": "OH", "length_ang": 1.816, "bond_order": 0.68, "charge": -0.85, "hydrogen_bonds_accepted": 1, "angle_from_the_leaving_atom": 89}, {"atoms": "Ge2–O8", "group": "OH", "length_ang": 1.884, "bond_order": 0.56, "charge": -0.83, "hydrogen_bonds_accepted": 1, "angle_from_the_leaving_atom": 178}]}, {"point": "saddle 3", "what": "Between the two ends of its descents, Ge2–F5 breaks.", "unstable_mode_per_cm": "126i", "that_mode_mostly_changes": ["Ge2–F5"], "free_energy_at_25_C_kJ_per_mol": {"ωB97M-V": 40.3, "PBE0-D3(BJ)": 36.9, "r²SCAN-D4": 28.6, "LC-ωPBE-D3(BJ)": 41.8, "CCSD(T)": 49.2, "ωB97M-V in C-PCM": 39.6}, "energy_without_thermal_terms_by_ωB97M-V_kJ_per_mol": -8.8, "centre": "Ge2", "centre's_charge": 1.78, "centre's_neighbours": [{"atoms": "Ge2–F5", "group": "F, which leaves", "length_ang": 2.524, "bond_order": 0.12, "charge": -0.62, "hydrogen_bonds_accepted": 1}, {"atoms": "Ge2–O1", "group": "OH", "length_ang": 1.792, "bond_order": 0.74, "charge": -0.89, "hydrogen_bonds_accepted": 0, "angle_from_the_leaving_atom": 171}, {"atoms": "Ge2–O3", "group": "OH", "length_ang": 1.771, "bond_order": 0.79, "charge": -0.87, "hydrogen_bonds_accepted": 0, "angle_from_the_leaving_atom": 73}, {"atoms": "Ge2–O4", "group": "OH", "length_ang": 1.79, "bond_order": 0.73, "charge": -0.84, "hydrogen_bonds_accepted": 1, "angle_from_the_leaving_atom": 79}, {"atoms": "Ge2–O6", "group": "OH", "length_ang": 1.791, "bond_order": 0.73, "charge": -0.83, "hydrogen_bonds_accepted": 1, "angle_from_the_leaving_atom": 78}]}, {"point": "the products' complex", "molecules": "GeH₄O₄ + HF + 3 H₂O", "free_energy_at_25_C_kJ_per_mol": {"ωB97M-V": 21.1, "PBE0-D3(BJ)": 13.1, "r²SCAN-D4": 11.8, "LC-ωPBE-D3(BJ)": 20.6, "CCSD(T)": 22.9, "ωB97M-V in C-PCM": 22.9}, "energy_without_thermal_terms_by_ωB97M-V_kJ_per_mol": -32.3, "centre": "Ge2", "centre's_charge": 1.79, "centre's_neighbours": [{"atoms": "Ge2–F5", "group": "FH, which leaves", "length_ang": 4.762, "bond_order": 0, "charge": -0.58, "hydrogen_bonds_accepted": 1}, {"atoms": "Ge2–O1", "group": "OH", "length_ang": 1.769, "bond_order": 0.79, "charge": -0.89, "hydrogen_bonds_accepted": 0}, {"atoms": "Ge2–O3", "group": "OH", "length_ang": 1.798, "bond_order": 0.71, "charge": -0.85, "hydrogen_bonds_accepted": 1}, {"atoms": "Ge2–O4", "group": "OH", "length_ang": 1.762, "bond_order": 0.81, "charge": -0.89, "hydrogen_bonds_accepted": 0}, {"atoms": "Ge2–O7", "group": "OH", "length_ang": 1.772, "bond_order": 0.79, "charge": -0.87, "hydrogen_bonds_accepted": 0}]}], "barrier": {"at_25_C_kJ_per_mol": {"ωB97M-V": 40.3, "PBE0-D3(BJ)": 36.9, "r²SCAN-D4": 35.0, "LC-ωPBE-D3(BJ)": 41.8, "CCSD(T)": 49.2, "ωB97M-V in C-PCM": 41.9}, "range_over_the_methods_kJ_per_mol": 14.2, "that_range_as_percent_of_ωB97M-V's_barrier": 35, "by_ωB97M-V_it_runs": "from the separate reactants to saddle 3", "its_parts_by_ωB97M-V_kJ_per_mol": {"energy_in_a_vacuum": -15.8, "the_continuum": 7.1, "zero_point_energy": 2.8, "thermal_enthalpy": -3.4, "minus_T_times_entropy": 49.7}, "the_same_rise_by_the_structures'_B3LYP-D4_kJ_per_mol": 30.6}, "rates": [{"celsius": 25, "barrier_by_ωB97M-V_kJ_per_mol": 40.3, "log10_of_the_rate_per_second_in_pure_water": {"ωB97M-V": 5.7, "PBE0-D3(BJ)": 6.3, "r²SCAN-D4": 6.7, "LC-ωPBE-D3(BJ)": 5.5, "CCSD(T)": 4.2, "ωB97M-V in C-PCM": 5.5}}, {"celsius": 80, "barrier_by_ωB97M-V_kJ_per_mol": 49.9, "log10_of_the_rate_per_second_in_pure_water": {"ωB97M-V": 5.5, "PBE0-D3(BJ)": 6.0, "r²SCAN-D4": 7.2, "LC-ωPBE-D3(BJ)": 5.3, "CCSD(T)": 4.2, "ωB97M-V in C-PCM": 5.6}}, {"celsius": 160, "barrier_by_ωB97M-V_kJ_per_mol": 64.0, "log10_of_the_rate_per_second_in_pure_water": {"ωB97M-V": 5.2, "PBE0-D3(BJ)": 5.7, "r²SCAN-D4": 6.7, "LC-ωPBE-D3(BJ)": 5.1, "CCSD(T)": 4.2, "ωB97M-V in C-PCM": 5.3}}], "net_reaction": {"about": "That bond's reaction with the neutral reagent, between separate molecules in the continuum with no explicit water, each at 1 mol/L but for water, which is pure. Against eight measured equilibria, ωB97M-V's net reactions are 28 kJ/mol (109%) too favourable for the four in which HF replaces a borate's OH, and 6 (47%) off on average for the rest. Against the NBS tables (Wagman et al., J. Phys. Chem. Ref. Data 11, Suppl. 2, 1982), ωB97M-V in SMD hydrates a lone HF 14 kJ/mol (43%) too weakly, and a water 4 kJ/mol (16%) too strongly, which by itself makes the side with HF too high.", "smiles": "O + [OH][Ge]([OH])([OH])[F] >> F + [OH][Ge]([OH])([OH])[OH]", "free_energy_at_25_C_kJ_per_mol": {"ωB97M-V": 21.9, "PBE0-D3(BJ)": 20.6, "r²SCAN-D4": 23.5, "LC-ωPBE-D3(BJ)": 21.7, "CCSD(T)": 18.6, "ωB97M-V in C-PCM": 19.1}, "energy_without_thermal_terms_by_ωB97M-V_kJ_per_mol": 28.1}, "other_saddles_or_held_points": {"about": "These are the structures' own B3LYP-D4 energies, with no thermal terms, above the reactants' complex. None is on the paths above.", "list": [{"between": ["the products' complex", "intermediate 1"], "is_a_saddle": true, "energy_kJ_per_mol": 53.4, "changing_bonds_ang": ["Ge–F 2.34", "F–H 1.22", "O–H 1.14"]}]}, "starts_in_the_search": 9480, "series": ["Ge(OH)₃ bound to a bridge or a halogen, in which what changes is the group that leaves", "Ge(OH)₃–F with each etchant"], "structures_ang": {"the separate cluster": ["O -1.781 -0.289 -0.417", "Ge -0.062 -0.138 -0.096", "O 0.201 -1.161 1.311", "O 0.400 1.558 0.034", "F 0.855 -0.821 -1.442", "H -2.091 0.292 -1.131", "H 1.116 -1.128 1.640", "H 1.362 1.688 0.101"], "the reactants' complex": ["O 1.447 -1.939 -0.466", "Ge -0.111 -2.306 0.271", "O -0.331 -1.640 1.888", "O -1.491 -2.075 -0.805", "F -0.050 -4.039 0.548", "O -1.506 0.642 -1.045", "O 1.729 1.837 0.841", "O -0.755 1.021 1.555", "O 1.192 0.550 -1.539", "H 1.427 -1.049 -0.909", "H -0.507 -0.660 1.849", "H -1.624 -1.106 -0.977", "H -1.405 0.904 -0.097", "H -2.203 1.203 -1.417", "H 1.846 2.792 0.726", "H 1.659 1.472 -0.073", "H -1.177 1.561 2.240", "H 0.144 1.415 1.398", "H 1.507 0.759 -2.432", "H 0.210 0.659 -1.555"], "saddle 1": ["O 0.631 0.209 1.920", "Ge 0.242 1.414 0.669", "O -1.366 2.126 0.735", "O 0.877 1.140 -0.948", "F 1.224 2.766 1.252", "O -3.072 0.769 -0.942", "O 1.230 -1.535 -1.236", "O -1.165 -0.974 0.154", "O 2.702 -1.544 1.069", "H -0.014 -0.517 1.813", "H -2.011 1.680 0.132", "H 1.029 0.178 -1.144", "H -4.011 0.720 -0.702", "H -3.060 1.048 -1.872", "H 1.864 -1.659 -0.485", "H 1.642 -1.936 -2.016", "H -0.533 -1.349 -0.491", "H -1.883 -0.561 -0.367", "H 2.110 -0.867 1.462", "H 3.566 -1.109 0.996"], "intermediate 1": ["O 0.982 -0.951 0.607", "Ge 0.182 0.483 1.358", "O -1.575 0.410 1.697", "O 1.110 2.009 1.493", "F 0.645 -0.063 3.067", "O 1.734 1.502 -2.043", "O -0.325 1.108 -0.443", "O -1.976 -0.429 -1.751", "O -0.581 -2.605 -0.944", "H 1.419 -1.480 1.295", "H -1.724 0.091 2.602", "H 1.566 2.041 2.349", "H 2.383 0.789 -1.929", "H 2.212 2.310 -1.797", "H -0.995 0.529 -0.940", "H 0.457 1.259 -1.056", "H -2.866 -0.413 -1.367", "H -1.592 -1.308 -1.494", "H -1.051 -3.217 -0.357", "H -0.006 -2.067 -0.348"], "saddle 2": ["O -2.339 1.018 -1.917", "Ge -0.975 1.003 -0.748", "O -1.258 0.807 1.025", "O 0.722 1.110 -1.366", "F -1.046 2.862 -0.570", "O 0.006 -0.984 2.657", "O 2.721 -0.553 -0.528", "O -0.937 -0.911 -0.871", "O 0.770 -2.078 0.380", "H -2.613 1.932 -2.092", "H -1.336 1.680 1.442", "H 0.992 2.040 -1.428", "H -0.511 -0.315 2.142", "H -0.653 -1.489 3.159", "H 3.251 -0.106 0.150", "H 2.061 0.121 -0.831", "H -0.959 -1.227 -1.788", "H 1.609 -1.589 0.120", "H -0.066 -1.533 -0.255", "H 0.561 -1.787 1.318"], "intermediate 2": ["O -2.371 0.960 -1.930", "Ge -1.017 0.943 -0.741", "O -1.318 0.814 1.042", "O 0.689 1.107 -1.343", "F -1.119 2.818 -0.592", "O 0.037 -0.848 2.705", "O 2.696 -0.396 -0.314", "O -0.941 -0.938 -0.814", "O 0.862 -1.990 0.544", "H -2.633 1.875 -2.114", "H -1.409 1.704 1.418", "H 0.921 2.048 -1.410", "H -0.520 -0.217 2.177", "H -0.588 -1.371 3.232", "H 2.031 0.199 -0.749", "H 3.247 -0.745 -1.032", "H -0.947 -1.263 -1.727", "H 1.681 -1.456 0.249", "H 0.085 -1.600 -0.070", "H 0.613 -1.645 1.471"], "saddle 3": ["O 0.494 -3.299 0.599", "Ge 0.259 -1.542 0.858", "O 0.212 -1.557 2.629", "O -1.262 -1.108 0.020", "F -0.057 0.850 1.598", "O 1.659 -0.728 0.094", "O 1.704 1.442 -1.598", "O -0.295 2.389 -0.161", "O -2.306 1.091 -1.278", "H 0.566 -3.529 -0.341", "H 0.086 -0.643 2.938", "H -1.715 -1.914 -0.281", "H 2.328 -1.387 -0.159", "H 2.558 1.891 -1.497", "H 1.762 0.639 -1.027", "H -1.107 2.043 -0.639", "H -0.173 1.640 0.741", "H 0.477 2.166 -0.763", "H -2.010 0.269 -0.820", "H -3.182 1.288 -0.912"], "the products' complex": ["O -0.818 -1.838 0.710", "Ge -1.657 -0.312 1.020", "O -2.004 0.547 -0.520", "O -0.795 0.836 2.041", "F 1.279 -0.173 -2.726", "O 0.312 1.647 -1.505", "O -3.140 -0.654 1.927", "O 1.685 -1.358 -0.289", "O 1.636 1.142 0.836", "H 0.085 -1.702 0.322", "H -2.394 -0.036 -1.193", "H 0.116 1.012 1.694", "H -0.578 1.325 -1.214", "H 0.848 0.636 -2.225", "H 0.843 1.657 -0.671", "H 1.637 -1.095 -1.235", "H 2.350 -2.062 -0.237", "H 2.442 1.521 1.218", "H 1.858 0.224 0.551", "H -3.704 -1.316 1.495"]}, "run_times": ["search by a learned potential (OrbMol-v2) plus a model of solvation, 2 runs (12 to 20 atoms): 287 to 1,416 s each on 16 vCPUs (AMD EPYC).", "convergence of saddles, with the descents to their ends, by B3LYP-D4 in C-PCM water, in PySCF, 4 runs (20 atoms): 353 to 481 s each on 8 vCPUs (AMD EPYC).", "relaxation of the lowest candidates by B3LYP-D4 in C-PCM water, in PySCF, 5 runs (20 atoms): 31 to 281 s each on 8 vCPUs (AMD EPYC).", "vibrations by B3LYP-D4 in C-PCM water, in PySCF, 7 runs (20 atoms): 304 to 530 s each on 16 vCPUs (AMD EPYC, Intel Xeon).", "def2-TZVPD single points in PySCF, in four functionals in SMD water, and in ωB97M-V also in C-PCM and a vacuum, 13 runs (2 to 20 atoms): 11 to 509 s each on 4 vCPUs (AMD EPYC).", "search by a learned potential (OrbMol-v2) plus a model of solvation, 4 runs (2 to 9 atoms): 10 to 198 s each on 4 vCPUs (AMD EPYC, Intel Xeon).", "relaxation of the lowest candidates by B3LYP-D4 in C-PCM water, in PySCF, 5 runs (2 to 12 atoms): 12 to 133 s each on 4 vCPUs (AMD EPYC, Intel Xeon).", "vibrations by B3LYP-D4 in C-PCM water, in PySCF, 5 runs (2 to 12 atoms): 7 to 235 s each on 4 vCPUs (AMD EPYC, Intel Xeon)."]}